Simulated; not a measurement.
{"formula": "La5Bi2O12", "space_group": "C2/m", "property": "surface energy and work function", "of": {"face": "(1 1 0)", "termination": "half a plane of LaO2, with 2 O at 0.55 Å beneath it as cut"}, "method": {"name": "r²SCAN on a slab", "program": "dft", "known_error": "In our r²SCAN tests, work functions were 0.2 eV too low on average and up to 0.7 (37 faces of 16 crystals), and five elements' mean surface energies within 21% of measurement; compounds' are untested."}, "notes": ["The surface stress is rough: in our test on one face of a metal, it went from 0.8 to 1.9 N/m with the mesh and the thickness.", "The cut leaves half of one plane on each side, and a face that ends in a whole plane can have very different values.", "The cut breaks 10.8 La–O (2.42 to 2.52 Å) and 3.6 Bi–O (2.15 Å) bonds per nm², for the two new faces together.", "The slab is bare and stoichiometric. A learned potential (PET-OMat) chose its cut and starting positions, from which r²SCAN relaxed it, with its middle held. A reconstruction may have been missed, and no other thickness was tried.", "The values leave out spin–orbit coupling."], "caution": "Some of these results are doubtful; see the notes after them.", "structure": {"cell": {"a": 13.191, "b": 6.405, "c": 7.855, "beta": 107.38}, "sites": [["La", "2a", 0, 0, 0], ["La", "4i", 0.2997, 0, 0.1352], ["La", "4i", 0.3033, 0, 0.6706], ["Bi", "4h", 0, 0.2451, 0.5], ["O", "4i", 0.001, 0, 0.6882], ["O", "4i", 0.4987, 0, 0.6871], ["O", "8j", 0.1552, 0.2475, 0.0755], ["O", "8j", 0.1676, 0.2694, 0.585]], "relaxed_in": "r²SCAN", "starting_structure": "a calculated one from the Alexandria database", "slab": {"atoms": 76, "thickness_A": 11.4, "surface_cell": {"a": 7.85, "b": 14.66, "gamma": 105.5}}}, "values": {"surface_energy_J_per_m2": 0.62, "work_function_eV": null, "tensile_surface_stress_averaged_over_directions_N_per_m": 0.4, "outer_atoms_move_out_from_slab_middle_A": {"O": -0.18, "La": -0.49}}, "ground_state": {"method": "r²SCAN", "program": "dft", "energy_above_hull_meV_per_atom": 83, "magnetic_order": "none"}, "notes_on_the_results": {"notes": ["The crystal has next to no gap, but the slab has one of 1.37 eV, and its Fermi level is taken at the middle of that. So its levels are unreliable, and aren't given as values.", "By its gap, even the slab's middle seems to have lost the crystal's carriers. So the surface energy and stress may depend on the slab's thickness, and needn't be a thick crystal's.", "Relaxing moves O atoms by up to 1.0 Å, so the values are of a face that has rearranged, and may no longer end as it was cut.", "Relaxed in a learned potential, the crystal itself gains a little by distorting, which may have lowered this surface energy by up to 0.03 J/m².", "Another cut of this face gives 0.66 J/m², as the mean of its two sides.", "The remaining notes are on the crystal's structure and ground state.", "By the formula's charges, its Bi has a partly filled s shell, so in the real crystal those ions may split into two valences and open a gap. In our tests BaBiO₃, SrBiO₃ and BiO₂ were metals with one Bi site, but had gaps in lower forms with two."]}, "run_times": {"this_property": ["The learned potential PET-OMat, first guess at the structure, which DFT may not use (19 atoms): 9 s on 4 vCPUs (AMD EPYC).", "The learned potential PET-OMat, screening and relaxations of candidate slabs, 4 runs: from 1.8 min (at most 112 atoms, 1 face) to 9.4 min (at most 112 atoms, 14 faces) on 16 vCPUs, summing to 17 min.", "r²SCAN relaxation in a fixed cell, 2 runs (76 atoms, cell with vacuum): 2.2 min (15 k-points, 6 steps) and 3.6 min (20 k-points, 7 steps) on 16 vCPUs (AMD EPYC).", "r²SCAN relaxation in a fixed cell (38 atoms, 25 k-points, cell with vacuum, 7 steps): 6 s on one H100 GPU.", "r²SCAN single point, 2 runs: 6 s (38 atoms, 360 k-points) and 7 s (76 atoms, 40 k-points, cell with vacuum) on one H100 GPU.", "r²SCAN single point, 3 runs: from 76 s (38 atoms, 56 k-points, cell with vacuum) to 2.3 min (38 atoms, 336 k-points) on 16 vCPUs, summing to 5.0 min.", "r²SCAN single point (19 atoms, 672 k-points): 3.1 min on 4 vCPUs (Intel Xeon 6975P-C).", "r²SCAN single point with band energies, 3 runs (cell with vacuum): from 4.0 min (38 atoms, 56 k-points, bands at 20 k-points) to 6.3 min (76 atoms, 28 k-points, bands at 17 k-points) on 16 vCPUs (Intel Xeon), summing to 16 min.", "r²SCAN relaxation in a fixed cell (38 atoms, 30 k-points, cell with vacuum, 7 steps): 94 s on 16 vCPUs (Intel Xeon).", "r²SCAN single point, 2 runs: 70 s (19 atoms, 693 k-points) and 83 s (38 atoms, 63 k-points, cell with vacuum) on 16 vCPUs (Intel Xeon).", "Together these used 13 vCPU-hours and 19 s of an H100.", "These runs were for 4 cuts of its faces together."]}}